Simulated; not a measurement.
{"formula": "Fr2KCeF6", "space_group": "Fm-3m", "property": "refractive index and optical absorption", "method": {"name": "r²SCAN+U by independent particles, moved to HSE06's gap, without excitons, local fields, phonons or spin–orbit coupling", "program": "dft", "known_error": "We have no test on magnets, and in our tests on 54 other crystals with direct gaps over 1.2 eV, it missed the refractive index measured below the gap by 3% on average."}, "notes": ["In a magnet one shift for all transitions is crude, and those within an ion's own shell, which colour many such crystals, are missing. r²SCAN+U misplaces the f levels of Ce, so the transitions from or to them are unreliable.", "Spin–orbit coupling, which is left out, splits a partly filled f shell, and may change the gap and this spectrum markedly.", "The onsets share the error of HSE06's gap. We have no test on such magnets, and in our tests on 44 magnetic insulators of 3d metals HSE06 missed the measured gap by 0.7 eV on average.", "The remaining notes are on the crystal's structure and ground state.", "Nearly all the compounds of Fr from which the hull is built are copies of like elements' compounds, so a missing competing phase is likelier than usual.", "In our tests on UO₂, CeO₂ and CeF₃, the gap in r²SCAN+U was about 1 to 3 eV too narrow (against the measured gaps in Chen and Kaltsoyannis, J. Phys. Chem. C 126, 11426, 2022; Lukens et al., Chemical Science, 2023; and Itoh et al., Journal of Luminescence, 2009).", "r²SCAN+U can choose the wrong magnetic order, or give one to a crystal that really has none."], "caution": "The crystal's structure or ground state is in some doubt; see the notes after the results.", "structure": {"cell": {"a": 9.713}, "sites": [["Fr", "8c", 0.25, 0.25, 0.25], ["K", "4a", 0, 0, 0], ["Ce", "4b", 0.5, 0.5, 0.5], ["F", "24e", 0.2641, 0, 0]], "relaxed_in": "r²SCAN+U (U = 1 eV on Ce)", "starting_structure": "a guess, made by putting other elements into another crystal's structure, with its cell estimated from like compounds, by learned potentials and a fit to DFT's volumes"}, "values": {"refractive_index_at_long_wavelengths": 1.51, "electronic_permittivity": 2.29, "refractive_index_at_589_nm": 1.52, "abbe_number": 75, "onset_of_direct_absorption_at_1_per_μm_eV": 5.2, "onset_above_band_gap_eV": 1.8, "onset_of_direct_absorption_at_10_per_μm_eV": 5.37, "direct_absorption_at_589_nm_per_μm": 0, "efficiency_of_an_ideal_solar_cell_0.5_μm_thick_by_direct_absorption_percent": 0.0}, "ground_state": {"method": "r²SCAN+U", "program": "dft", "energy_above_hull_meV_per_atom": 0, "magnetic_order": "ferromagnetic", "kind_of_order_is_decided_in_this_method": false}, "notes_on_the_results": {"notes": ["Every transition is moved up by 1.41 eV, which makes the least direct gap 3.41 eV, as in HSE06. That is also its band gap, to within 0.02 eV.", "The transition across r²SCAN+U's least direct gap, at Γ, is forbidden or nearly so: its Kane energy 2|p|²/m is under 0.01 eV. No transition at that point up to 3.0 eV higher has a mean Kane energy of 1 eV.", "Direct absorption that is under 1 per μm, but can still matter in a thick piece, begins at the least direct gap of 3.41 eV.", "Up to 10 eV, the mean ε₂, smoothed by 0.1 eV, has peaks of 0.38 at 5.4 eV and 1.2 at 9.5 eV.", "The remaining notes are on the crystal's structure and ground state.", "The magnetic order is undecided, since the lowest states are too close to rank with confidence."]}, "run_times": {"this_property": ["HSE06 single point with band energies (10 atoms, 3×3×3 k-mesh, bands at 3 k-points, spin-polarised): 2.5 min on 16 vCPUs (Intel Xeon).", "r²SCAN+U single point with independent-particle optics, 2 runs (10 atoms, 6×6×6 k-mesh, spin-polarised): 26 s (1 k-point for the optics, 30 empty bands) and 8.5 min (55 empty bands, k·p interpolation between the k-points) on 4 vCPUs.", "Together these used 75 vCPU-minutes."]}}